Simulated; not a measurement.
{"formula": "HfZr2Pt2", "space_group": "P4/mbm", "property": "Bader charges", "method": {"name": "r²SCAN, with Bader's analysis of the density", "program": "our DFT code", "known_error": "In our tests on over 100 crystals, our DFT code's and VASP's mean charges of an element differed by 0.01 e in the median, and by about 0.3 e at most, in perchlorates, where our DFT code's match a calculation with all the electrons."}, "notes": ["A Bader charge is not an oxidation state: in a salt it's usually smaller, and in an alloy it also counts how the atoms share the space.", "Our own script averages the atoms' charges, and gives any maximum of the density on a bond between two like atoms of a non-metal or metalloid to those atoms.", "Electrons between the atoms, as in an electride, count as an atom's unless the density has a maximum there.", "The values leave out spin–orbit coupling."], "values": {"mean_charges_e": {"Hf": 0.97, "Zr": 1.63, "Pt": -2.11}, "mean_basin_volumes_Å3": {"Hf": 19.1, "Zr": 14.1, "Pt": 25.8}}, "structure": {"cell": {"a": 7.555, "c": 3.459}, "sites": [["Hf", "2a", 0, 0, 0], ["Zr", "4h", 0.1694, 0.6694, 0.5], ["Pt", "4g", 0.3686, 0.8686, 0]], "relaxed_in": "r²SCAN", "starting_structure": "a calculated one from the Open Quantum Materials Database"}, "ground_state": {"method": "r²SCAN", "program": "our DFT code", "energy_above_hull_meV_per_atom": 69, "magnetic_order": "none"}, "run_times": {"this_property": ["Our DFT code, r²SCAN single point with Bader charges (10 atoms, 448 k-points): 55 s on 4 vCPUs (Intel Xeon)."]}}